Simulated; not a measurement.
{"formula": "Sr2LaNbN4", "space_group": "Pmn2_1", "property": "Pockels effect", "method": {"name": "r²SCAN perturbation theory for χ⁽²⁾, the Raman tensors, the Born charges and the vibrations at Γ, in a clamped cell at 0 K and at low optical frequency", "program": "The DFT code, with our own scripts for combining those by Veithen, Gonze and Ghosez's formula", "known_error": "In our tests on ten bulk crystals with gaps over 1.5 eV in r²SCAN, a main entry was typically 16% from the measured one and 0.6 to 1.3 times it, but three or four times off against films of AlN and GaN, and other entries were rougher."}, "notes": ["r is in Voigt's notation, with x, y and z along a, b and c. Symmetry gives the entries that aren't listed, and all change sign in the inverted crystal.", "Each largest value is over all polarisations of the light and directions of the field. The field's sense, which isn't given, is the one that makes r positive, and its parts' signs follow that.", "A field E changes the refractive index n by −n³rE/2.", "The remaining notes are on the crystal's structure and ground state.", "The gap in r²SCAN is typically 20 to 30% too narrow, by our tests."], "structure": {"cell": {"a": 7.767, "b": 7.113, "c": 5.64}, "sites": [["Sr", "4b", 0.2448, 0.1664, 0], ["La", "2a", 0, 0.3614, 0.494], ["Nb", "2a", 0, 0.6736, 0.9693], ["N", "2a", 0, 0.4047, 0.0546], ["N", "2a", 0, 0.6668, 0.6284], ["N", "4b", 0.2191, 0.8053, 0.0438]], "relaxed_in": "r²SCAN", "starting_structure": "a calculated one from the Alexandria database"}, "values": {"largest_r_pm_per_V": 7.45, "largest_n3r_pm_per_V": 99.8, "largest_n3r_over_the_permittivity_along_the_field_pm_per_V": 5.73, "of_the_largest_r": {"light_polarised": "along c", "field": "along c", "electrons_part_pm_per_V": 2.4, "ions_part_pm_per_V": 5.05, "clamped_permittivity_along_the_field": 17.4, "vibrations_that_give_most": [{"frequency_cm-1": 166, "part_pm_per_V": 1.96, "kinetic_energy": "46% on Sr, 28% on Nb, 15% on N and 11% on La"}, {"frequency_cm-1": 197, "part_pm_per_V": 1.39, "kinetic_energy": "61% on Sr, 19% on Nb and 13% on N"}, {"frequency_cm-1": 203, "part_pm_per_V": 0.82, "kinetic_energy": "45% on Sr, 27% on Nb, 16% on N and 13% on La"}]}, "r_pm_per_V": {"r33": 7.45, "r23": -3.38, "r13": -2.91, "r42": -1.51, "r51": -1.38}, "electrons_parts_pm_per_V": {"r33": 2.4, "r23": -1.11, "r13": -0.74, "r42": -1.01, "r51": -0.77}, "ions_parts_pm_per_V": {"r33": 5.05, "r23": -2.27, "r13": -2.17, "r42": -0.5, "r51": -0.61}, "refractive_indices_for_light_polarised": {"along a": 2.416, "along b": 2.266, "along c": 2.375}}, "ground_state": {"method": "r²SCAN", "program": "dft", "energy_above_hull_meV_per_atom": 21, "magnetic_order": "none"}, "notes_on_the_results": {"notes": ["The electrons' response keeps r²SCAN's own gap, which is about 2.1 eV on its k-mesh, though a mesh can miss the band edges. The cell is clamped, as above its acoustic resonances, so the part that a piezoelectric strain adds is left out.", "The product n³r is largest for about the same light and field as r.", "The ratio of n³r to the clamped permittivity along the field is largest for about the same light and field as r."]}, "run_times": {"this_property": ["r²SCAN DFPT Raman tensors and χ⁽²⁾ with their ground state (16 atoms, 48 k-points, further k-points of its own for the field's response): 2.1 min on 16 vCPUs (AMD EPYC).", "r²SCAN DFPT Γ-point phonons, permittivity and Born charges with their ground state (16 atoms, 48 k-points, further k-points of its own for the field's response): 65 s on 16 vCPUs (AMD EPYC).", "Together these used 52 vCPU-minutes."]}}